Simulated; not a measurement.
{"formula": "Hf2Te3", "space_group": "R-3", "property": "band gap", "method": {"name": "HSE06, without phonons or spin–orbit coupling, but for the values that name the coupling", "program": "dft", "known_error": "In our tests HSE06 closed several narrow gaps, of up to 0.3 eV, and an optical one of 0.75 eV. A zero can also be false where the real crystal has a lower symmetry."}, "notes": ["The calculation keeps the crystal's symmetry, so it could miss a gap that needs orbitals or charges to order, or atoms to pair."], "values": {"band_gap_eV": 0.0, "band_gap_with_spin_orbit_eV": 0.0}, "structure": {"cell": {"a": 6.965, "c": 19.687}, "sites": [["Hf", "3a", 0, 0, 0], ["Hf", "3b", 0, 0, 0.5], ["Hf", "6c", 0, 0, 0.1605], ["Te", "18f", 0.0022, 0.3486, 0.9213]], "relaxed_in": "r²SCAN+rVV10", "starting_structure": "a calculated one from the Materials Project"}, "ground_state": {"method": "r²SCAN+rVV10", "program": "dft", "energy_above_hull_meV_per_atom": 11, "band_gap_eV": 0.0, "band_gap_with_spin_orbit_eV": 0.0, "magnetic_order": "none"}, "notes_on_the_results": {"notes": ["When HSE06 is made self-consistent with spin–orbit coupling, there is still no gap."]}, "run_times": {"this_property": ["HSE06 single point with band energies (10 atoms, 4×4×4 k-mesh, bands at 3 k-points): 1.9 min on 16 vCPUs (AMD EPYC).", "r²SCAN+SOC single point with band energies (10 atoms, 100 k-points, with a search for the band edges over many further k-points): 19 s on 16 vCPUs (AMD EPYC).", "HSE06+SOC single point with band energies (10 atoms, 4×4×4 k-mesh, bands at 3 k-points): 11 min on 32 vCPUs (AMD EPYC).", "r²SCAN single point (10 atoms, 50 k-points): 7 s on 4 vCPUs (AMD EPYC).", "r²SCAN single point (10 atoms, 7×7×7 k-mesh): 10 s on 16 vCPUs (AMD EPYC).", "r²SCAN single point with band energies (10 atoms, 196 k-points, bands at 138 k-points): 17 s on 16 vCPUs (AMD EPYC).", "Together these used 6.8 vCPU-hours."]}}